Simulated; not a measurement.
{"formula": "LiPuO3", "space_group": "Pnma", "property": "electric field gradients and quadrupole couplings", "method": {"name": "r²SCAN+U (U = 1 eV on Pu)", "program": "dft", "known_error": "In our tests on 74 crystals, none a known magnet or with a U, 83 quadrupole couplings lay typically 10% from the measured ones, but small ones can be far off, and in four salts with nearly degenerate d orbitals Fe's Mössbauer splittings were mostly 1.6 to 3 times too large."}, "notes": ["The gradients are for atoms at rest. Vzz is the tensor's principal value of largest size. A coupling is the size of eQVzz/h, for the isotope's tabulated quadrupole moment Q (Stone, IAEA, INDC(NDS)-0833, 2021). A site's number counts its element's sites in the structure's order.", "Spin–orbit coupling is left out, which can move the gradients at and beside Pu. In our tests it moved some heavy elements' by next to nothing, and Bi's in Bi₂Se₃ by over half.", "The gradients are those of the magnetic state, whose order, uneven filling of the orbitals or slight distortion can give a site a gradient or an asymmetry that the structure's symmetry forbids. Where it makes a site's atoms differ, the largest is given. An NQR line leaves out the hyperfine field of that order, which would split it.", "The remaining notes are on the crystal's structure and ground state.", "r²SCAN+U can choose the wrong magnetic order, or give one to a crystal that really has none."], "caution": "Some of these results are doubtful; see the notes after them.", "structure": {"cell": {"a": 5.766, "b": 8.053, "c": 5.439}, "sites": [["Li", "4c", -0.0361, 0.25, 0.4915], ["Pu", "4a", 0, 0, 0], ["O", "4c", 0.4525, 0.25, 0.3683], ["O", "8d", 0.1906, 0.5688, 0.3347]], "relaxed_in": "r²SCAN+U (U = 1 eV on Pu)", "starting_structure": "a calculated one from the Open Quantum Materials Database"}, "values": {"sites": {"Li": {"Vzz_1e21_V_per_m2": 0.23, "asymmetry": 0.63, "Vzz_axis": "at 67° to its shortest bond (to O)", "isotope": "7Li", "quadrupole_coupling_size_MHz": 0.219, "highest_NQR_line_MHz": 0.116}, "Pu": {"Vzz_1e21_V_per_m2": null}, "O1": {"Vzz_1e21_V_per_m2": 3.48, "asymmetry": 0.57, "isotope": "17O", "quadrupole_coupling_size_MHz": 2.15, "highest_NQR_line_MHz": 0.612}, "O2": {"Vzz_1e21_V_per_m2": 4.03, "asymmetry": 0.45, "isotope": "17O", "quadrupole_coupling_size_MHz": 2.5, "highest_NQR_line_MHz": 0.722}}}, "ground_state": {"method": "r²SCAN+U", "program": "dft", "energy_above_hull_meV_per_atom": 107, "magnetic_order": "ferromagnetic"}, "notes_on_the_results": {"notes": ["In 10²¹ V/m², Vzz comes out as +7.76 (asymmetry 0.87) at Pu. That isn't given as a value, since the f shell may be partly filled, and this calculation can't be relied on for which of its orbitals are filled.", "Where the asymmetry is near 1, Vzz's sign and axis say little.", "The remaining notes are on the crystal's structure and ground state.", "Another structure of this formula, one built by analogy with a form of LiUO₃, in space group R3c, lies 23 meV per atom below the crystal.", "The ground state's moments on plutonium are the spins alone, without the orbital moments that spin–orbit coupling brings. The real moments on plutonium, and their order, may be quite different, or they may vanish.", "The gap depends on the magnetic order: on the k-points of the final runs in r²SCAN+U, an order with opposed spins at +10.0 meV per Pu has a gap about 0.5 eV wider than the given order's.", "The electrons with a U may settle in several states, and this is the lowest that a search found in this cell."]}, "run_times": {"this_property": ["r²SCAN+U single point with electric field gradients (20 atoms, 192 k-points, spin-polarised): 2.1 min on 16 vCPUs (Intel Xeon)."]}}